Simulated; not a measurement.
{"material": "amorphous SiO₂/largely crystalline HfO₂ with an oxide layer of 75% Sc and 25% Ba", "family": "dipole layers between amorphous silica and largely crystalline hafnia", "design": {"dopant": "Ba", "codopant": "Sc", "share": 75}, "added_cations_1e14_per_cm2": {"Ba": 1.81, "Sc": 5.44}, "method": "Learned potentials made this structure. NEP89 quenched the two films, and PET-MAD relaxed them, and then, with every mass set to 25 u, melted the middle of the stack at 5000 K, held it at 3200 K for 4.5 ps, cooled it to 1400 K in 9 ps and then to 100 K, and relaxed it. r²SCAN at 500 eV (PAW, Γ point, dipole correction) then relaxed it for up to 12 steps, towards 0.12 eV/Å. Atoms tagged 0 stayed where the potentials put them, and those tagged 2 moved as one body. The undoped stacks' and crystalline oxides' values were calculated beforehand in the DFT code, with the same PAW files. A threshold shift is the vacuum step of a blank, which is the same stack with a layer of HfO₂, less this stack's.", "check_against_measurements": "This method missed its check: for six elements, differences between mean shifts were 0.32 V off, where 0.25 was allowed and predicting no change gives 0.44. That supports a large change's direction, and not its size. The other quantities are unchecked. No measured shift was compared for Ba. Measured with Sc alone, in other stacks: −0.05 V for a whole film of its oxide, with fixed charge taken out (Adachi et al., ECS Transactions 11(4), 157, 2007).", "limits": "There is no silicon channel, gate metal or fixed charge, and the layer was put at the interface by hand. The potentials have no explicit long-range electrostatics. PET-MAD's energies favour large dipoles more than r²SCAN's do, so it probably exaggerates differences between layers. The slab's free faces can set its gap. The melt's height is fixed by an assumed volume for each oxide, which the added thickness mostly repeats.", "note": "This is one small glass. Its step scatters from glass to glass by 0.6 to 1.2 V, depending on the layer, so only the mean of many is a prediction. A state's shares are as the DFT code divides it among the atoms, and another division would give other shares.", "zero_of_the_shifts": "The blank only adds HfO₂ to HfO₂, which should shift nothing, yet its vacuum step lies 0.26 ± 0.05 V from that of the stack with no layer, for an unknown cause. So the zero of these shifts is unsure by about that much, and those from the blank were mostly more negative than the measured ones.", "threshold_shift_of_all_cells_V": {"mean": -0.555, "standard_error": 0.081, "cells": 128, "mean_from_the_stack_with_no_layer": -0.291}, "r2SCAN": {"vacuum_step_hafnia_less_silica_eV": -1.147, "slab_gap_eV": 3.608, "highest_filled_state_shares": {"Si": 0.03, "O": 0.93, "Hf": 0.0, "Sc": 0.0, "Ba": 0.03}, "lowest_empty_state_shares": {"Si": 0.01, "O": 0.25, "Hf": 0.13, "Sc": 0.58, "Ba": 0.02}, "threshold_shift_V": -0.094, "largest_force_left_eV_per_angstrom": 0.104, "dopants": {"Ba": {"effective_coordination_number": 3.79, "oxygen_bond_angstrom": 2.679, "share_of_its_oxygens_on_Si": 0.83, "share_of_its_oxygens_on_Hf": 0.33}, "Sc": {"effective_coordination_number": 5.07, "oxygen_bond_angstrom": 2.068, "share_of_its_oxygens_on_Si": 0.42, "share_of_its_oxygens_on_Hf": 0.73}}, "Si_O_Si_bridges": 39, "oxygens_on_one_Si": 18, "O_O_bonds": 0}, "structure_from_the_learned_potentials": {"cell_angstrom": [10.5, 10.5, 29.0], "elements": "Si Si O O O O Si Si O Si Si Si O O Si O O O O O Si Si Si O Si Si O O Si Si O Si O O O O O Si Si O O O O O O O O O O O Si O Si O O O Si O O O Si O O O O O O O O Si Si O O O O O Hf Hf Hf O O O Hf O O O O O Hf O Hf O Hf O O O O Hf O O Hf O Hf Hf Hf O O Hf Hf O Hf O O O O O Hf O O O O O Hf Hf Hf O Hf O Hf O O O O O O Hf O O O O O Hf O Hf Sc O Ba O Sc O O Ba O Sc O O Sc Sc O O Sc O O", "tags": "1110111010001000001010101001111100010000111001100100101001011110011001011121111112121222212121211222122211121122221211122121211222111122222211211111111111111111111", "positions_angstrom": [[8.146, 0.199, 15.003], [8.206, 0.99, 9.282], [1.71, 5.602, 9.587], [2.651, 1.291, 7.281], [8.713, 7.686, 12.681], [3.631, 8.929, 13.886], [2.986, 10.224, 14.71], [8.625, 1.405, 6.171], [7.104, 5.972, 11.658], [2.862, 2.906, 7.211], [1.826, 6.92, 8.564], [10.411, 3.842, 6.122], [0.851, 3.981, 13.689], [6.499, 3.457, 7.445], [7.624, 4.631, 7.489], [4.256, 3.054, 6.29], [7.015, 5.874, 6.665], [8.949, 10.359, 5.749], [5.902, 8.232, 12.381], [7.37, 8.236, 5.623], [6.584, 2.362, 11.637], [3.783, 0.12, 7.318], [2.114, 4.016, 9.852], [3.461, 9.398, 6.287], [7.374, 7.614, 11.828], [7.291, 8.768, 8.829], [8.755, 1.414, 7.815], [4.221, 5.669, 15.769], [7.457, 3.15, 14.547], [4.687, 4.704, 14.585], [8.657, 4.116, 15.004], [2.214, 4.544, 13.006], [2.096, 7.242, 5.418], [6.136, 8.044, 7.939], [7.091, 1.838, 5.685], [3.438, 3.904, 13.916], [9.135, 4.276, 7.034], [0.604, 6.722, 5.905], [6.324, 7.329, 6.476], [3.176, 3.6, 8.67], [7.204, 10.11, 13.892], [8.253, 9.732, 16.302], [7.567, 2.099, 10.343], [7.843, 4.937, 9.052], [9.776, 2.42, 5.54], [7.548, 8.124, 10.282], [1.601, 8.345, 9.307], [1.421, 3.504, 6.705], [3.222, 7.095, 7.741], [7.535, 2.85, 12.933], [3.409, 7.758, 6.263], [8.639, 8.682, 7.87], [5.645, 5.277, 11.722], [4.869, 7.239, 5.754], [3.258, 8.87, 11.17], [10.0, 7.893, 5.64], [8.78, 8.806, 6.222], [1.728, 0.373, 10.235], [7.026, 10.352, 9.077], [5.716, 3.72, 11.357], [0.494, 1.414, 10.457], [2.326, 6.203, 12.967], [0.871, 2.9, 9.709], [5.224, 0.85, 7.094], [3.758, 9.966, 8.779], [0.136, 1.863, 11.94], [2.444, 3.991, 11.455], [0.204, 5.249, 5.285], [0.657, 6.54, 7.523], [2.59, 9.547, 9.857], [5.748, 2.313, 6.573], [9.661, 0.638, 9.926], [1.26, 4.165, 17.964], [5.245, 5.611, 13.334], [8.011, 2.531, 23.71], [6.211, 1.139, 17.843], [7.506, 6.025, 18.547], [2.828, 5.537, 17.222], [4.652, 7.491, 19.418], [6.189, 7.74, 18.168], [3.874, 2.466, 19.742], [2.761, 6.035, 23.703], [10.273, 7.824, 19.487], [10.453, 2.534, 23.653], [8.919, 0.862, 18.03], [8.013, 6.029, 23.705], [2.754, 9.534, 23.707], [10.407, 7.786, 21.696], [9.158, 7.782, 23.282], [8.686, 7.646, 18.076], [6.571, 9.53, 22.182], [3.848, 5.587, 19.043], [9.158, 0.78, 23.285], [8.98, 5.903, 19.841], [7.684, 4.277, 21.893], [9.126, 4.246, 17.773], [6.465, 9.802, 19.924], [3.905, 0.782, 23.283], [5.157, 0.781, 21.698], [7.686, 0.778, 21.896], [2.34, 9.491, 18.157], [5.158, 7.78, 21.696], [3.905, 7.783, 23.28], [3.907, 4.283, 23.284], [10.218, 0.834, 19.671], [3.889, 9.401, 19.583], [0.989, 6.13, 19.959], [1.321, 6.035, 22.176], [7.682, 9.413, 18.319], [6.205, 6.027, 20.072], [6.571, 6.029, 22.181], [7.685, 7.782, 21.894], [5.157, 4.281, 21.7], [10.408, 0.782, 21.697], [1.168, 9.458, 20.018], [10.454, 6.034, 23.65], [3.869, 7.467, 12.37], [9.089, 9.522, 19.784], [6.433, 2.427, 20.048], [2.435, 7.786, 21.888], [2.436, 0.785, 21.891], [0.437, 8.779, 17.697], [6.57, 2.528, 22.183], [7.691, 2.568, 18.457], [1.318, 9.535, 22.177], [1.079, 2.56, 20.068], [4.973, 0.721, 19.548], [10.449, 9.535, 23.652], [1.322, 2.534, 22.179], [2.76, 2.534, 23.708], [9.104, 2.626, 19.852], [4.407, 0.534, 15.0], [5.886, 3.602, 14.975], [6.534, 4.235, 18.102], [5.196, 9.53, 23.65], [9.158, 4.279, 23.28], [5.202, 2.53, 23.656], [5.204, 6.034, 23.656], [8.006, 9.531, 23.715], [2.436, 4.284, 21.893], [3.104, 7.595, 17.864], [10.4, 4.367, 19.579], [10.408, 4.28, 21.694], [10.423, 4.13, 16.155], [4.789, 1.847, 16.509], [7.573, 1.735, 15.396], [9.278, 4.699, 10.806], [9.741, 0.29, 14.599], [10.436, 0.164, 16.615], [4.518, 6.145, 10.993], [1.088, 0.809, 18.16], [0.102, 7.68, 14.318], [2.08, 0.612, 13.734], [0.578, 1.827, 13.827], [0.393, 2.238, 15.92], [3.645, 3.411, 17.076], [2.389, 2.427, 18.416], [5.064, 4.099, 19.649], [3.638, 0.729, 17.805], [5.652, 1.135, 12.003], [5.442, 10.137, 13.222], [1.115, 5.766, 16.008], [2.046, 9.809, 15.979]]}, "structure_after_r2SCAN": {"cell_angstrom": [10.5, 10.5, 29.0], "elements": "Si Si O O O O Si Si O Si Si Si O O Si O O O O O Si Si Si O Si Si O O Si Si O Si O O O O O Si Si O O O O O O O O O O O Si O Si O O O Si O O O Si O O O O O O O O Si Si O O O O O Hf Hf Hf O O O Hf O O O O O Hf O Hf O Hf O O O O Hf O O Hf O Hf Hf Hf O O Hf Hf O Hf O O O O O Hf O O O O O Hf Hf Hf O Hf O Hf O O O O O O Hf O O O O O Hf O Hf Sc O Ba O Sc O O Ba O Sc O O Sc Sc O O Sc O O", "tags": "1110111010001000001010101001111100010000111001100100101001011110011001011121111112121222212121211222122211121122221211122121211222111122222211211111111111111111111", "positions_angstrom": [[8.378, 0.229, 14.634], [8.234, 0.952, 9.255], [1.706, 5.598, 9.578], [2.651, 1.291, 7.281], [8.834, 7.656, 12.648], [3.856, 8.924, 13.707], [3.212, 10.274, 14.386], [8.625, 1.405, 6.171], [7.24, 5.952, 11.55], [2.862, 2.906, 7.211], [1.826, 6.92, 8.564], [10.411, 3.842, 6.122], [0.999, 4.008, 13.614], [6.499, 3.457, 7.445], [7.624, 4.631, 7.489], [4.256, 3.054, 6.29], [7.015, 5.874, 6.665], [8.949, 10.359, 5.749], [6.048, 8.191, 12.313], [7.37, 8.236, 5.623], [6.603, 2.406, 11.437], [3.783, 0.12, 7.318], [2.1, 4.007, 9.808], [3.461, 9.398, 6.287], [7.515, 7.582, 11.778], [7.291, 8.768, 8.829], [8.755, 1.414, 7.815], [4.451, 5.727, 15.518], [7.653, 3.193, 14.285], [4.86, 4.696, 14.375], [8.853, 4.17, 14.692], [2.36, 4.559, 12.909], [2.096, 7.242, 5.418], [6.136, 8.044, 7.939], [7.091, 1.838, 5.685], [3.579, 3.879, 13.785], [9.135, 4.276, 7.034], [0.604, 6.722, 5.905], [6.324, 7.329, 6.476], [3.176, 3.6, 8.67], [7.463, 10.32, 13.424], [8.388, 9.681, 15.866], [7.64, 2.138, 10.207], [7.843, 4.937, 9.052], [9.776, 2.42, 5.54], [7.649, 8.138, 10.253], [1.591, 8.346, 9.301], [1.421, 3.504, 6.705], [3.222, 7.095, 7.741], [7.601, 2.913, 12.68], [3.409, 7.758, 6.263], [8.639, 8.682, 7.87], [5.762, 5.307, 11.467], [4.869, 7.239, 5.754], [3.326, 8.857, 11.11], [10.0, 7.893, 5.64], [8.78, 8.806, 6.222], [1.737, 0.363, 10.234], [7.026, 10.352, 9.077], [5.749, 3.752, 11.108], [0.495, 1.402, 10.371], [2.48, 6.192, 12.846], [0.878, 2.878, 9.61], [5.224, 0.85, 7.094], [3.758, 9.966, 8.779], [0.09, 1.959, 11.809], [2.481, 3.942, 11.386], [0.204, 5.249, 5.285], [0.657, 6.54, 7.523], [2.598, 9.538, 9.846], [5.748, 2.313, 6.573], [9.685, 0.564, 9.881], [1.549, 4.096, 17.556], [5.326, 5.585, 13.083], [8.397, 2.481, 23.277], [6.507, 1.12, 17.439], [7.878, 5.952, 18.107], [3.066, 5.568, 16.964], [5.029, 7.471, 19.029], [6.532, 7.679, 17.736], [4.225, 2.425, 19.364], [3.147, 5.985, 23.27], [10.606, 7.768, 19.054], [10.838, 2.483, 23.22], [9.21, 0.767, 17.628], [8.399, 5.979, 23.272], [3.14, 9.484, 23.274], [10.792, 7.736, 21.263], [9.543, 7.732, 22.85], [9.038, 7.572, 17.604], [6.956, 9.48, 21.749], [4.182, 5.587, 18.714], [9.544, 0.73, 22.852], [9.335, 5.894, 19.436], [8.069, 4.227, 21.46], [9.411, 4.266, 17.39], [6.805, 9.732, 19.499], [4.29, 0.732, 22.85], [5.542, 0.73, 21.265], [8.072, 0.728, 21.464], [2.665, 9.477, 17.793], [5.543, 7.73, 21.263], [4.29, 7.733, 22.847], [4.293, 4.232, 22.851], [10.512, 0.792, 19.272], [4.243, 9.375, 19.186], [1.362, 6.08, 19.481], [1.707, 5.985, 21.744], [8.002, 9.322, 17.896], [6.582, 5.973, 19.639], [6.957, 5.979, 21.748], [8.07, 7.732, 21.462], [5.542, 4.231, 21.267], [10.794, 0.732, 21.264], [1.522, 9.392, 19.594], [10.839, 5.984, 23.217], [4.027, 7.44, 12.251], [9.428, 9.447, 19.365], [6.799, 2.386, 19.62], [2.82, 7.736, 21.455], [2.822, 0.735, 21.458], [0.737, 8.767, 17.264], [6.956, 2.478, 21.75], [8.007, 2.518, 18.011], [1.704, 9.485, 21.744], [1.415, 2.526, 19.664], [5.316, 0.683, 19.141], [10.834, 9.485, 23.219], [1.707, 2.484, 21.746], [3.145, 2.484, 23.275], [9.444, 2.583, 19.394], [4.63, 0.594, 14.647], [6.082, 3.612, 14.741], [6.845, 4.175, 17.663], [5.581, 9.48, 23.217], [9.544, 4.229, 22.847], [5.587, 2.48, 23.223], [5.589, 5.984, 23.223], [8.392, 9.481, 23.282], [2.821, 4.234, 21.46], [3.408, 7.59, 17.507], [10.722, 4.327, 19.163], [10.793, 4.23, 21.261], [10.717, 4.147, 15.758], [5.086, 1.874, 16.156], [7.858, 1.774, 15.113], [9.348, 4.584, 10.775], [9.987, 0.277, 14.288], [10.748, 0.16, 16.272], [4.664, 6.227, 10.766], [1.392, 0.788, 17.801], [0.25, 7.769, 14.278], [2.315, 0.617, 13.363], [0.806, 1.8, 13.592], [0.621, 2.216, 15.624], [3.96, 3.421, 16.755], [2.712, 2.388, 18.048], [5.404, 4.065, 19.219], [3.938, 0.711, 17.436], [5.652, 1.187, 11.758], [5.631, 10.157, 12.951], [1.348, 5.828, 15.75], [2.278, 9.901, 15.654]]}, "run_times": ["melt and quench of 2 cells with the learned potential PET-MAD, 64 runs (163 atoms): 2,089 to 5,390 s each on 4 vCPUs (AMD EPYC, Intel Xeon).", "r²SCAN relaxation, 128 runs (163 atoms): 116 to 1,160 s each on 16 vCPUs (AMD EPYC, Intel Xeon).", "HSE06 single point, 4 runs (163 atoms): 442 to 1,558 s each on 16 vCPUs (AMD EPYC, Intel Xeon)."]}